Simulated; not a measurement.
{"formula": "InGaS3", "space_group": "Cmc2_1", "property": "point defect", "of": {"defect": "S on In's site"}, "method": {"name": "DD-RSH-CAM supercell at one k-point, with the atoms held where r²SCAN+rVV10 left them after a search in PBEsol, and corrected for its size", "program": "VASP 6.6.1, with our DFT code for the band gap and the permittivities, and pydefect 0.10.1 for the correction", "known_error": "This sort of defect wasn't checked systematically, but donors' levels deeper than 0.1 eV were 0.4 eV from measured ones on average, and anion vacancies' 0.2 eV."}, "notes": ["Charges from +3 to −1 were calculated, in a supercell of 50 atoms whose images lie 9.7 Å apart. There, at one mean-value k-point, away from Γ, VASP relaxed 19 defect structures with PBEsol, and then, with r²SCAN+rVV10, the best at each charge that the defect held. A relaxation stops, often at its first step in the second functional, once it is predicted to gain under 4 meV more in the first or 8 meV in the second, and that gain is counted. One that runs out of steps may have up to 50 meV left. The size correction (after Kumagai and Oba) uses a static permittivity of 6.7 to 12.6 by axis.", "VASP then ran DD-RSH-CAM on four of the defect's structures and on the perfect cell, with the atoms held. Those are the states that were stable in r²SCAN or might become so, and the hybrid hasn't tested any other charge. The valence-band top is the perfect cell's highest level, moved by r²SCAN's step from its k-point to the true top, and the gap of 3.2 eV is DD-RSH-CAM's by our DFT code. DD-RSH-CAM's share of exact exchange falls from 100% at short range to 17% at long range, which is the inverse of the crystal's electronic permittivity, and is half way between at 0.4 Å.", "Only the nearest neighbours are listed, so longer bonds may be left out.", "The remaining notes are on the crystal's structure and ground state.", "The gap in r²SCAN+rVV10 is typically 20 to 30% too narrow, by our tests."], "caution": "Some of these results are doubtful; see the notes after them.", "values": {"host_band_gap_eV": 3.24, "stable_charges": [1, 0, -1], "transition_levels": [{"charges": "+1/0", "above_valence_band_eV": 0.96, "below_conduction_band_eV": 2.28}, {"charges": "0/-1", "above_valence_band_eV": 1.55, "below_conduction_band_eV": 1.69}]}, "structure": {"cell": {"a": 3.763, "b": 19.235, "c": 6.157}, "sites": [["In", "4a", 0, 0.1667, 0], ["Ga", "4a", 0, 0.3856, 0.0555], ["S", "4a", 0, 0.0646, 0.7064], ["S", "4a", 0, 0.2797, 0.2402], ["S", "4a", 0, 0.3969, 0.6948]], "relaxed_in": "r²SCAN+rVV10", "starting_structure": "a calculated one from the Materials Project"}, "ground_state": {"method": "r²SCAN+rVV10", "program": "our DFT code", "energy_above_hull_meV_per_atom": 0, "magnetic_order": "none"}, "notes_on_the_results": {"notes": ["As the Fermi level rises through the gap, the defect's charge goes from +1 to 0, then −1. (+1/0) lies 0.96 eV above the valence-band top and 2.28 eV below the conduction-band bottom. (0/−1) lies 1.55 eV above the valence-band top and 1.69 eV below the conduction-band bottom.", "Counting from the valence-band top, the study from r²SCAN+rVV10's energies, in HSE06's gap of 2.8 eV, has (+1/0) unsettled at 0.72 eV; (0/−1) at 1.39 eV. That puts (0/−1) 1.38 eV below HSE06's conduction-band bottom. That study's energy at a charge of 0 isn't plain r²SCAN's, whose self-interaction tends to spread a carrier. The trapped hole's energy is taken from its orbital, as calculated in the same structure without that carrier.", "At a charge of +1, it has 6 S at 2.28 to 2.68 Å, where In had 6 S at 2.54 to 2.68 Å. At a charge of 0, with one unpaired electron and 81% of the atoms' spin on two S, it has 2 S at 2.08 Å, where In had 6 S at 2.54 to 2.68 Å (of which 4 S are now 2.96 to 3.11 Å away), and lies 0.7 Å off the site. At a charge of −1, it has 3 S at 2.08 to 2.80 Å, where In had 6 S at 2.54 to 2.68 Å (of which 3 S are now 3.43 to 3.68 Å away), and lies 1.2 Å off the site.", "At a charge of +1, DD-RSH-CAM leaves a force of 1.0 eV/Å, net of any in the perfect cell, on an atom, so that state might gain up to some tenths of an eV by relaxing. With self-interaction taken out, the study in r²SCAN traps a hole 1.39 eV from the valence-band top, at a charge of 0. Methods can differ by half an eV or more on such a carrier, even on one structure."]}, "run_times": {"this_property": ["Our DFT code, r²SCAN DFPT permittivity and Born charges with their ground state (10 atoms, 60 k-points, further k-points of its own for the field's response): 32 s on 4 vCPUs (AMD EPYC 9R45).", "Our DFT code, RPA@r²SCAN dielectric matrix at one q-point with its ground state (10 atoms, 6 k-points, 930 empty bands, 150 eV screening cutoff): 39 s on 16 vCPUs (AMD EPYC).", "Our DFT code, DD-RSH-CAM single point (10 atoms, 48 k-points): 55 s on 16 vCPUs (AMD EPYC).", "Our DFT code, DD-RSH-CAM's screened stand-in single point with band energies (10 atoms, 48 k-points, bands at 4 k-points): 71 s on 16 vCPUs (AMD EPYC).", "Our DFT code, r²SCAN single point, 2 runs (10 atoms): 9 s (40 k-points) and 22 s (200 k-points) on 4 vCPUs (AMD EPYC).", "Our DFT code, r²SCAN single point with band energies, 3 runs (10 atoms): from 12 s (40 k-points, bands at 14 k-points) to 25 s (40 k-points, bands at 63 k-points) on 4 vCPUs (AMD EPYC), summing to 50 s.", "Our DFT code, HSE06 single point with band energies (10 atoms, 48 k-points, bands at 4 k-points): 66 s on 16 vCPUs (AMD EPYC).", "Our DFT code, r²SCAN DFPT Γ-point phonons, permittivity and Born charges with their ground state (10 atoms, 60 k-points, further k-points of its own for the field's response): 38 s on 16 vCPUs (AMD EPYC).", "pydefect, finite-size charge corrections, 26 runs: 2 to 3 s each on 4 vCPUs (AMD EPYC), summing to 55 s.", "Its runs, timed or not, include those on the perfect crystal, and the semilocal search for the defect's structures."]}}